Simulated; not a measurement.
{"formula": "KY(SO4)2", "space_group": "R-3", "property": "relaxed structure and formation energy", "method": {"name": "r²SCAN", "program": "dft", "known_error": "On oxides and halides in our tests, it missed measured formation enthalpies by 0.07 eV per atom and volumes by 1% on average. Its competing phases and elements may have used any of our builds. Put on one zero, their energies agreed within 0.13 meV per atom in nine of ten, but about one magnetic run in fifty ended in another state."}, "notes": ["The hull is built from a list of measured and predicted phases of these elements, in the same method. Most of those were relaxed by a learned potential and then loosely by DFT, which in a few left the potential's cell as it was.", "In our tests the cohesive energies of 22 transition metals missed by 0.4 eV per atom on average, and a compound carries its elements' errors in proportion.", "A label such as O1 counts that element's sites, in the structure's order.", "The gap in r²SCAN is typically 20 to 30% too narrow, by our tests."], "values": {"formation_energy_eV_per_atom": -2.251, "energy_above_hull_meV_per_atom": 19, "cohesive_energy_eV_per_atom": 5.05, "band_gap_eV": 6.39, "gap_is_direct": false, "least_direct_gap_eV": 6.49, "density_g_per_cm3": 3.09, "volume_Å3_per_atom": 14.34, "magnetic_order": "none", "dimensions_of_bonding": 3, "is_polar": false, "nearest_neighbours_Å": {"S–O": 1.44, "Y–O": 2.26, "K–O": 2.99}, "neighbours": {"K": "12 O (6 at 2.99 and 6 at 3.14 Å) [distorted KO₁₂ cuboctahedron]", "Y": "6 O at 2.26 Å [YO₆ octahedron]", "S": "4 O (1 at 1.44 and 3 at 1.49 Å)", "O1": "1 S at 1.44 Å and 3 K at 2.99 Å", "O2": "1 S at 1.49 Å, 1 Y at 2.26 Å and 1 K at 3.14 Å"}, "lowest_mixture_of_other_formulas": [{"formula": "K3Y(SO4)3", "space_group": "Pc", "share_of_atoms": 0.528, "formation_energy_eV_per_atom": -2.192, "structure_is_by_analogy": true}, {"formula": "Y2(SO4)3", "space_group": "Pbcn", "share_of_atoms": 0.472, "formation_energy_eV_per_atom": -2.321, "structure_is_from": "the Materials Project"}], "energy_above_that_mixture_meV_per_atom": 2}, "structure": {"cell": {"a": 5.096, "c": 22.953}, "sites": [["K", "3a", 0, 0, 0], ["Y", "3b", 0, 0, 0.5], ["S", "6c", 0, 0, 0.2482], ["O", "6c", 0, 0, 0.3111], ["O", "18f", 0.0158, 0.2811, 0.225]], "relaxed_in": "r²SCAN", "before_relaxation": {"source": "a calculated one, made by putting other elements into a structure from the Materials Project or the Crystallography Open Database and relaxing it with the learned potential PET-OMat", "space_group": "R-3", "cell": {"a": 5.156, "c": 25.193}, "sites": [["K", "3a", 0, 0, 0], ["Y", "3b", 0, 0, 0.5], ["S", "6c", 0, 0, 0.2421], ["O", "6c", 0, 0, 0.3], ["O", "18f", 0.0302, 0.286, 0.221]]}}, "notes_on_the_results": {"notes": ["DFT reaches this structure both by itself and after a learned potential has taken the relaxation's first steps. No distortion of lower symmetry was looked for, except any that an order of spins or orbitals brings, so the crystal may be unstable against one.", "Through its 6 O, Y shares corners with 6 S. Through its 4 O, S shares corners with 3 Y. That count leaves out K.", "The formation energy is relative to bcc K, hcp Y (ferromagnetic in r²SCAN, unlike the real metal; the moments lower that metal by about 40 meV per Y atom), orthorhombic S₈ and O₂ molecules.", "The crystal lies 19 meV per atom above another structure of this formula, one built by analogy with a form of KNdS₂O₈, in space group P-1. That structure has a formation energy of −2.270 eV per atom and 13.3 Å³ per atom, and is listed with 24 atoms in its primitive cell. On its own mesh of k-points, that structure's gap is 6.3 eV in r²SCAN.", "No moments survive from a start with parallel spins.", "The band gap is indirect, from Γ to the zone-boundary point k = (0, 0.5, 1). The least direct gap lies at a point near k = (0.43, 0.08, 1.05). Here k is in the reciprocal axes of the conventional cell."]}, "run_times": {"relaxation_and_ground_state": ["r²SCAN single point, 3 runs (12 atoms): from 6 s (64 k-points, spin-polarised) to 13 s (256 k-points) on 4 vCPUs, summing to 25 s.", "r²SCAN relaxation, 3 runs (12 atoms): from 6 s (32 k-points, 7 steps) to 12 s (64 k-points, 7 steps) on 4 vCPUs (Intel Xeon), summing to 24 s.", "r²SCAN single point with band energies, 3 runs (12 atoms, 64 k-points): from 5 s (bands at 33 k-points) to 16 s (bands at 68 k-points) on 4 vCPUs, summing to 30 s.", "Together these used 5.3 vCPU-minutes."]}}